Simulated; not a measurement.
{"formula": "Cs3Cu8Se6", "space_group": "C2/m", "property": "relaxed structure and formation energy", "method": {"name": "r²SCAN", "program": "dft", "known_error": "On compounds other than oxides and halides in our tests, it missed measured formation enthalpies by 0.06 eV per atom and volumes by 1.6% on average. Its competing phases and elements may have used any of our builds. Put on one zero, their energies agreed within 0.13 meV per atom in nine of ten, but about one magnetic run in fifty ended in another state."}, "notes": ["A learned potential took the relaxation's first steps, and DFT finished it. No distortion of lower symmetry was looked for, except any that an order of spins or orbitals brings, so the crystal may be unstable against one.", "The hull is built from a list of measured and predicted phases of these elements, in the same method. Most of those were relaxed by a learned potential and then loosely by DFT, which in a few left the potential's cell as it was.", "In our tests the cohesive energies of 22 transition metals missed by 0.4 eV per atom on average, and a compound carries its elements' errors in proportion.", "The states at the Fermi level are averaged over about 0.1 eV.", "A label such as Cs1 counts that element's sites, in the structure's order.", "The formation energy is relative to bcc Cs, fcc Cu and trigonal Se.", "Our list of phases has no other structure of this formula, so none was compared."], "structure": {"cell": {"a": 19.136, "b": 4.021, "c": 10.502, "beta": 108.73}, "sites": [["Cs", "2a", 0, 0, 0], ["Cs", "4i", 0.192, 0, 0.3081], ["Cu", "4i", 0.0178, 0, 0.6341], ["Cu", "4i", 0.197, 0, 0.9114], ["Cu", "4i", 0.3962, 0, 0.2172], ["Cu", "4i", 0.425, 0, 0.4633], ["Se", "4i", 0.1487, 0, 0.6548], ["Se", "4i", 0.3352, 0, 0.9827], ["Se", "4i", 0.4664, 0, 0.7009]], "relaxed_in": "r²SCAN", "before_relaxation": {"source": "a measured one from the Crystallography Open Database", "space_group": "C2/m", "cell": {"a": 19.076, "b": 4.078, "c": 10.449, "beta": 106.04}, "sites": [["Cs", "2a", 0, 0, 0], ["Cs", "4i", 0.1887, 0, 0.3101], ["Cu", "4i", 0.0224, 0, 0.641], ["Cu", "4i", 0.1994, 0, 0.92], ["Cu", "4i", 0.391, 0, 0.216], ["Cu", "4i", 0.4217, 0, 0.461], ["Se", "4i", 0.1508, 0, 0.6496], ["Se", "4i", 0.3401, 0, 0.9816], ["Se", "4i", 0.4696, 0, 0.7008]]}}, "values": {"formation_energy_eV_per_atom": -0.565, "energy_above_hull_meV_per_atom": 17, "cohesive_energy_eV_per_atom": 3.41, "band_gap_eV": 0.0, "states_at_fermi_level_per_eV_per_atom": 0.32, "unenhanced_sommerfeld_coefficient_mJ_per_K2_per_mol_of_atoms": 0.76, "density_g_per_cm3": 5.99, "volume_Å3_per_atom": 22.51, "magnetic_order": "none", "dimensions_of_bonding": 3, "is_polar": false, "nearest_neighbours_Å": {"Cu–Se": 2.36, "Cs–Se": 3.55}, "neighbours": {"Cs1": "8 Se (4 at 3.61 and 4 at 3.69 Å) [CsSe₈ cube]", "Cs2": "7 Se at 3.55 to 3.99 Å", "Cu1": "3 Se at 2.44 Å and 7 Cu at 2.65 to 2.89 Å", "Cu2": "4 Se (2 at 2.47, 1 at 2.51 and 1 at 2.55 Å) and 4 Cu (2 at 2.74 and 2 at 3.03 Å) [CuSe₄ tetrahedron, angles 105 to 115°]", "Cu3": "4 Se (1 at 2.36, 1 at 2.49 and 2 at 2.71 Å) and 5 Cu (1 at 2.46, 2 at 2.74 and 2 at 2.75 Å) [CuSe₄ tetrahedron, uneven bonds, angles 96 to 118°]", "Cu4": "3 Se (1 at 2.36 and 2 at 2.54 Å) and 6 Cu at 2.46 to 2.89 Å [1 more Se at 3.10 Å]", "Se1": "6 Cu at 2.44 to 2.71 Å and 3 Cs (2 at 3.57 and 1 at 3.99 Å)", "Se2 and Se3": "4 Cu at 2.36 to 2.51 Å and 4 Cs at 3.55 to 3.69 Å"}, "shortest_distances_of_other_pairs_Å": {"Cs–Cu": 3.97}, "lowest_mixture_of_other_formulas": [{"formula": "CsCu2Se2", "space_group": "I4/mmm", "share_of_atoms": 0.882, "formation_energy_eV_per_atom": -0.659, "structure_is_by_analogy": true}, {"formula": "Cu", "share_of_atoms": 0.118}], "energy_above_that_mixture_meV_per_atom": 17}, "measured": ["Measured at an unlisted temperature: a = 19.076 Å, b = 4.078 Å, c = 10.449 Å and β = 106.04° (Schils and Bronger, Zeitschrift für anorganische und allgemeine Chemie 456, 187, 1979; COD 1528020). The relaxed volume is 2.0% smaller. In the measured cell, the relaxed fractional coordinates put every atom within 0.10 Å of its measured place.", "Measured: volume 22.98 Å³/atom (diffraction)."], "notes_on_the_results": {"notes": ["Through its 3 to 4 Se, each Cu shares edges with 1 to 5 Cu, and corners with 6 to 11 Cu (Cu–Se–Cu 64 to 128°). That count leaves out Cs.", "The relaxed crystal is itself among the listed phases, one from the Materials Project, and the Materials Project or the COD lists a sample in its space group.", "No lower state came from starting with parallel spins."]}, "run_times": {"relaxation_and_ground_state": ["r²SCAN single point (17 atoms, 24 k-points, spin-polarised): 34 s on 4 vCPUs (AMD EPYC).", "r²SCAN single point, 4 runs (17 atoms): from 10 s (96 k-points, light settings) to 23 s (240 k-points) on 16 vCPUs, summing to 67 s.", "r²SCAN relaxation, 2 runs (17 atoms, 5 steps): 27 s (108 k-points) and 47 s (240 k-points) on 16 vCPUs (AMD EPYC).", "r²SCAN single point with band energies (17 atoms, 120 k-points, bands at 204 k-points): 45 s on 16 vCPUs (AMD EPYC).", "Together these used 52 vCPU-minutes."]}}